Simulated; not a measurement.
{"formula": "Ni9AlSb2", "space_group": "P4/mmm", "property": "relaxed structure and formation energy", "method": {"name": "r²SCAN", "program": "dft", "known_error": "On alloys and other crystals with few anions or none in our tests, it missed measured formation enthalpies by 0.05 eV per atom and volumes by 1.5% on average. Its competing phases and elements may have used any of our builds. Put on one zero, their energies agreed within 0.13 meV per atom in nine of ten, but about one magnetic run in fifty ended in another state."}, "notes": ["A learned potential took the relaxation's first steps, and DFT finished it. No distortion of lower symmetry was looked for, except any that an order of spins or orbitals brings, so the crystal may be unstable against one.", "The values with spin–orbit coupling rest on a further run, with no atom moved. All the others leave it out.", "The hull is built from a list of measured and predicted phases of these elements, in the same method. Most of those were relaxed by a learned potential and then loosely by DFT, which in a few left the potential's cell as it was.", "In our tests the cohesive energies of 22 transition metals missed by 0.4 eV per atom on average, and a compound carries its elements' errors in proportion.", "The states at the Fermi level are averaged over about 0.1 eV.", "A label such as Ni1 counts that element's sites, in the structure's order.", "The formation energy is relative to ferromagnetic fcc Ni, fcc Al and rhombohedral Sb.", "Our list of phases has no other structure of this formula, so none was compared."], "values": {"formation_energy_eV_per_atom": -0.21, "energy_above_hull_meV_per_atom": 17, "cohesive_energy_eV_per_atom": 4.42, "band_gap_eV": 0.0, "states_at_fermi_level_per_eV_per_atom": 0.37, "unenhanced_sommerfeld_coefficient_mJ_per_K2_per_mol_of_atoms": 0.88, "density_g_per_cm3": 9.2, "volume_Å3_per_atom": 12.01, "magnetic_order": "none", "formation_energy_with_spin_orbit_eV_per_atom": -0.207, "band_gap_with_spin_orbit_eV": 0.0, "states_at_fermi_level_with_spin_orbit_per_eV_per_atom": 0.38, "dimensions_of_bonding": 3, "is_polar": false, "nearest_neighbours_Å": {"Ni–Al": 2.5, "Ni–Ni": 2.5, "Ni–Sb": 2.58}, "neighbours": {"Ni1": "8 Ni at 2.50 Å and 4 Al at 2.58 Å [cuboctahedron]", "Ni2": "8 Ni at 2.58 Å and 4 Sb at 2.63 Å [cuboctahedron]", "Ni3": "8 Ni (4 at 2.58 and 4 at 2.63 Å) and 4 Sb at 2.58 Å [cuboctahedron]", "Ni4": "8 Ni (2 at 2.50, 4 at 2.58 and 2 at 2.63 Å), 2 Al at 2.50 Å and 2 Sb at 2.58 Å [cuboctahedron]", "Al": "12 Ni (8 at 2.50 and 4 at 2.58 Å) [cuboctahedron]", "Sb": "12 Ni (8 at 2.58 and 4 at 2.63 Å) [cuboctahedron]"}, "shortest_distances_of_other_pairs_Å": {"Al–Sb": 3.53, "Al–Al": 3.65, "Sb–Sb": 3.65}, "lowest_mixture_of_other_formulas": [{"formula": "Ni3Al", "space_group": "Pm-3m", "share_of_atoms": 0.333, "formation_energy_eV_per_atom": -0.424, "structure_is_from": "the Materials Project"}, {"formula": "NiSb", "space_group": "P6_3/mmc", "share_of_atoms": 0.333, "formation_energy_eV_per_atom": -0.255, "structure_is_from": "the Materials Project"}, {"formula": "Ni", "share_of_atoms": 0.333}], "energy_above_that_mixture_meV_per_atom": 17}, "structure": {"cell": {"a": 3.646, "c": 10.841}, "sites": [["Ni", "1a", 0, 0, 0], ["Ni", "2e", 0, 0.5, 0.5], ["Ni", "2g", 0, 0, 0.3321], ["Ni", "4i", 0, 0.5, 0.1574], ["Al", "1c", 0.5, 0.5, 0], ["Sb", "2h", 0.5, 0.5, 0.3256]], "relaxed_in": "r²SCAN", "before_relaxation": {"source": "a calculated one from the Alexandria database", "space_group": "P4/mmm", "cell": {"a": 3.686, "c": 10.969}, "sites": [["Ni", "1a", 0, 0, 0], ["Ni", "2e", 0, 0.5, 0.5], ["Ni", "2g", 0, 0, 0.3316], ["Ni", "4i", 0, 0.5, 0.1572], ["Al", "1c", 0.5, 0.5, 0], ["Sb", "2h", 0.5, 0.5, 0.3256]]}}, "notes_on_the_results": {"notes": ["The relaxed crystal is itself among the listed phases, one from Alexandria.", "No lower state came from starting with parallel or opposed spins."]}, "run_times": {"relaxation_and_ground_state": ["The learned potential PET-OMat, first guess at the structure, which DFT may not use (12 atoms): 8 s on 4 vCPUs (AMD EPYC).", "r²SCAN single point, 6 runs (12 atoms): from 10 s (256 k-points, light settings) to 22 s (588 k-points) on 4 vCPUs (AMD EPYC), summing to 1.8 min.", "r²SCAN single point, 4 runs (24 atoms, 128 k-points, spin-polarised, light settings): 17 to 34 s each on 16 vCPUs (AMD EPYC), summing to 90 s.", "r²SCAN relaxation (12 atoms, 256 k-points, 6 steps): 8 s on 16 vCPUs (AMD EPYC).", "r²SCAN single point with band energies (12 atoms, 324 k-points, bands at 156 k-points): 10 s on 16 vCPUs (AMD EPYC).", "r²SCAN single point with density of states (12 atoms, 128 k-points, 1,024-point k-mesh for the density of states): 26 s on 4 vCPUs (AMD EPYC).", "r²SCAN+SOC single point with density of states (12 atoms, 128 k-points, 1,024-point k-mesh for the density of states): 26 s on 16 vCPUs (AMD EPYC).", "Together these used 45 vCPU-minutes."]}}